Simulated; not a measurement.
{"formula": "BaSbSe2F", "space_group": "P4/nmm", "property": "orbital make-up of the electronic states", "method": {"name": "r²SCAN+rVV10, with Löwdin's projections of the states", "program": "our DFT code", "known_error": "In our tests on 61 crystals, our DFT code and VASP agreed within 0.05 eV on a centre and 1 point on a share nine times in ten, but another choice of orbitals often changes a share by 10 to 60% of itself, and typically moves a centre by 0.1 eV, or by 0.3 for an early metal's d and 0.7 for a metal's p."}, "notes": ["Our DFT code projects the states on free atoms' orbitals, made orthogonal by Löwdin's method, and our own script averages over energy, so counts and shares are approximate.", "A shell's centre is the mean energy of the middle 80% of its filled states, over all its element's atoms, and its marks are the means around their 10% and 90% points. Its count includes its share of the bonds, so a formally empty shell has one too.", "What a shell has below the lowest energy that is counted, as in the 2s bands of N, O and F, is left out, so its count can be short.", "Energies are from the valence-band top, and states are counted down to −12 eV, or −17 for Ba 5p and Sb 5s. A shell may have gaps between its marks, so its centre is a mean and needn't be a level. Weight in a distant band can pull a mark far out, and the centre too.", "The shares of the highest filled and the lowest empty state are means over any states that are degenerate with them. Those within 0.3 eV can differ, since a flatter band nearby can outweigh that state.", "The rest of the states lies in shells that aren't named, such as most elements' outer s, or in no orbital, as between the atoms. Most metals' empty p shells aren't projected on, so their neighbours' counts and shares take in part of that weight.", "The empty d shell of Ba is projected on for the shares, and not for the counts.", "The d shell of Ba is wide enough to take in part of the neighbours' states, so its weight in the filled states can be too high.", "These states are calculated without spin–orbit coupling, which would split Ba 5p, Sb 5p and Se 4p, and could mix or swap the make-up of the band edges.", "The remaining notes are on the crystal's structure and ground state.", "The ground state's two gaps alone don't show whether spin–orbit coupling has inverted the bands."], "caution": "The crystal's structure or ground state is in some doubt; see the notes after the results.", "structure": {"origin_choice": 2, "cell": {"a": 4.2, "c": 14.651}, "sites": [["Ba", "2c", 0.25, 0.25, 0.1075], ["Sb", "2c", 0.25, 0.25, 0.6253], ["Se", "2c", 0.25, 0.25, 0.3915], ["Se", "2c", 0.25, 0.25, 0.797], ["F", "2a", 0.75, 0.25, 0]], "relaxed_in": "r²SCAN+rVV10", "starting_structure": "a calculated one from the Open Quantum Materials Database"}, "values": {"filled_shells": {"Ba 5p": {"electrons_per_atom": 6.0, "centre_eV": -12.03, "lower_mark_eV": -12.7, "upper_mark_eV": -10.7}, "Sb 5s": {"electrons_per_atom": 1.9, "centre_eV": -8.77, "lower_mark_eV": -13.1, "upper_mark_eV": -2.5}, "Sb 5p": {"electrons_per_atom": 2.2, "centre_eV": -3.46, "lower_mark_eV": -5.0, "upper_mark_eV": -1.7}, "Se 4p": {"electrons_per_atom": 4.7, "centre_eV": -2.16, "lower_mark_eV": -4.9, "upper_mark_eV": -0.8}, "F 2p": {"electrons_per_atom": 5.7, "centre_eV": -4.78, "lower_mark_eV": -5.1, "upper_mark_eV": -4.3}}, "shares_within_0.3_eV_of_the_valence_band_top_percent": {"Se 4p": 59, "Sb 5p": 19, "Sb 5s": 15, "Ba 5d": 2, "the rest": 5}, "shares_within_0.3_eV_of_the_conduction_band_bottom_percent": {"Sb 5p": 63, "Se 4p": 20, "Sb 5s": 3, "Ba 5d": 2, "the rest": 12}, "shares_of_the_highest_filled_state_percent": {"Se 4p": 69, "Sb 5s": 23, "Sb 5p": 5, "Ba 5d": 1, "the rest": 2}, "shares_of_the_lowest_empty_state_percent": {"Sb 5p": 71, "Se 4p": 10, "Ba 5d": 2, "the rest": 18}}, "ground_state": {"method": "r²SCAN+rVV10", "program": "our DFT code", "energy_above_hull_meV_per_atom": 53, "magnetic_order": "none"}, "notes_on_the_results": {"notes": ["The highest energy at which Ba 5p holds most of the states is −11.49 eV, and the next band begins 2.15 eV above that.", "The remaining notes are on the crystal's structure and ground state.", "The crystal lies 53 meV per atom above another structure of this formula, a measured one (COD 1101163) in space group P-1.", "In r²SCAN+rVV10, a gap as narrow as this crystal's is often half the real one, or less."]}, "run_times": {"this_property": ["Our DFT code, r²SCAN+rVV10 single point with density of states, 2 runs (10 atoms, 147 k-points, 676-point k-mesh for the density of states): 17 to 19 s each on 16 vCPUs (AMD EPYC).", "Of these, the runs added for the analysis of the shells (methods run: r²SCAN+rVV10) used 5.1 vCPU-minutes.", "Of these, the runs added for the analysis of the band edges (methods run: r²SCAN+rVV10) used 4.5 vCPU-minutes.", "A calculation may also rest on runs that weren't added for it."]}}